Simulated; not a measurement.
{"formula": "In(OH)3", "space_group": "R-3", "property": "relaxed structure and ground state", "method": {"name": "revPBE+D3", "program": "dft", "in_general": "The crystal is relaxed with density functional theory in a plane-wave PAW code, using revPBE+D3, with spin. That is revPBE, a GGA functional, with the D3(BJ) correction for dispersion forces. DFT starts from a learned potential's guess (PET-MAD or PET-OMat) where that lies near the starting structure, and from the starting structure too where the guess goes far. A few collinear magnetic orders are tried wherever a moment survives, and the relaxation keeps the starting symmetry unless such an order lowers it. All this is at 0 K, for perfectly ordered crystals, without zero-point energy, spin–orbit coupling or a Hubbard U.", "caveats": ["The real crystal is cubic, with each H in one of two places at random. This is an ordered model of it."]}, "values": {"volume_Å3_per_atom": 9.17, "density_g_per_cm3": 4.29, "formation_energy_eV_per_atom": -1.231, "band_gap_eV": 2.95, "least_direct_gap_eV": 3.04, "magnetic_order": "none"}, "structure": {"cell": {"a": 11.365, "c": 6.889}, "sites": [["In", "3a", 0, 0, 0], ["In", "9e", 0.5, 0, 0], ["O", "18f", 0.0047, 0.164, 0.1741], ["O", "18f", 0.0547, 0.2732, 0.6078], ["H", "18f", 0.0247, 0.599, 0.6475], ["H", "18f", 0.0763, 0.8803, 0.7385]], "relaxed_in": "revPBE+D3", "starting_structure": "a calculated one from the Materials Project", "before_relaxation": {"space_group": "R-3", "cell": {"a": 11.299, "c": 6.842}, "sites": [["In", "3a", 0, 0, 0], ["In", "9e", 0.5, 0, 0], ["O", "18f", 0.0059, 0.1628, 0.1761], ["O", "18f", 0.0541, 0.2744, 0.6059], ["H", "18f", 0.0256, 0.6002, 0.6485], ["H", "18f", 0.0758, 0.8808, 0.7379]]}}, "notes_on_the_results": {"notes": ["Relaxed In(OH)₃: space group R-3, 28 atoms in the primitive cell, 9.17 Å³ per atom, 4.29 g/cm³", "Neighbours: In1 has 6 O at 2.19 Å [InO₆ octahedron]. In2 has 6 O (2 at 2.18, 2 at 2.19 and 2 at 2.22 Å) [InO₆ octahedron, angles 86 to 94°]. O1 has 1 H at 1.00 Å and 2 In at 2.18 and 2.19 Å (In–O–In 133°). O2 has 1 H at 1.00 Å and 2 In at 2.19 and 2.22 Å (In–O–In 131°). H1 has 1 O at 1.00 Å, and faces 1 O at 1.82 Å (O–H···O 175°). H2 has 1 O at 1.00 Å, and faces 1 O at 1.66 Å (O–H···O 174°).", "Formation energy: −1.231 eV per atom, from fcc In (space group Fm-3m, not its usual form), O₂ molecules and H₂ molecules.", "Magnetism: no moments survive from a start with parallel spins.", "Band gap (revPBE+D3): 2.95 eV, indirect, from the zone-boundary point k = (0, 1, 0.5) to Γ. The least direct gap is 3.04 eV, at Γ. Here k is in the reciprocal axes of the conventional cell."]}, "run_times": {"this_calculation": ["The learned potential PET-MAD, first guess at the structure, which DFT may not use (28 atoms): 15 s on 4 vCPUs (AMD EPYC).", "revPBE+D3 single point, 2 runs (28 atoms): 11 s (32 k-points, spin-polarised) and 13 s (175 k-points) on 4 vCPUs (AMD EPYC).", "revPBE+D3 relaxation (28 atoms, 32 k-points, 7 steps): 10 s on 4 vCPUs (AMD EPYC).", "revPBE+D3 single point with band energies, 2 runs (28 atoms, 32 k-points): 5 s (bands at 6 k-points) and 9 s (bands at 41 k-points) on 4 vCPUs (AMD EPYC).", "s-dftd3, D3 dispersion energies at several volumes (28 atoms): 1 s on 4 vCPUs (Intel Xeon).", "Together these used 4.3 vCPU-minutes."]}}